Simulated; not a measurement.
{"series": "Sharp joins with Cu2Al3(11-20)", "what_changes": "the other conductor, and with it the match of the lattices", "about": "These values are gathered from the members' own records, and the series may have further members that aren't given here. A pair of members is compared in the methods that have both. The methods disagree on it if two put it in opposite orders, each by more than any stated margin, and it's otherwise too close to tell if one is within that margin. Signs are counted likewise. A percentage is null where the mean size is within the margin. Agreement between methods doesn't show that they're right.", "quantities": [{"quantity": "the specific resistance at 300 K, in fΩ m²", "methods_and_checks": ["Landauer transmission at zero bias between perfect leads, by plane-wave DFT, with every method on one structure. The value is 1/G − (1/G₁ + 1/G₂)/2, where G₁ and G₂ are the ballistic conductances of the two leads alone. This method missed its lab check. On sharp joins of 27 pairs of elemental metals, the main method differed from the resistances measured in cold, mostly sputtered multilayers by a factor of 1.8 on average, with 16 too high, and several off by over threefold. A magnet counted by a quarter of the sum of its two spins' resistances. Without the 4 pairs that mix most in those samples the mean factor was 1.6. Where two pairs' measurements differ by over 75%, it ordered them rightly 83% of the time. Through a layer of h-BN it was many orders of magnitude under the one measurement, whose transferred sheet may not have been in clean contact. We found no usable measurement for a conducting liner, a residue or a compound's join."], "members": [{"member": "Cu(111)", "note": "20:3 cells of Cu:Cu2Al3, with their closest rows 13° apart and strains of up to 1.6%. Other forms, in r²SCAN: 1.1 (0.03 J/m² higher).", "r²SCAN": 1.1, "PBEsol": 1.03, "LAK": 1.11}, {"member": "Mo(110)", "note": "11:2 cells of Mo:Cu2Al3, with their closest rows 9° apart and strains of up to 2.3%. Other forms, in r²SCAN: 2.21 (0.01 J/m² higher).", "r²SCAN": 2.24, "PBEsol": 2.07, "LAK": 2.35}, {"member": "Ru(0001)", "note": "11:2 cells of Ru:Cu2Al3, with their closest rows 1° apart and strains of up to 2.0%. Other forms, in r²SCAN: 3.34 (0.02 J/m² higher).", "r²SCAN": 3.28, "PBEsol": 3.21, "LAK": 3.26}], "agreement": {"margin": 0.02, "all methods": {"on_each_member's_sign": {"agree": 3, "disagree": 0}, "on_each_pair's_order": {"agree": 3, "disagree": 0}}, "PBEsol against r²SCAN": {"on_each_member's_sign": {"agree": 3, "disagree": 0}, "on_each_pair's_order": {"agree": 3, "disagree": 0}, "mean_difference": -0.103, "mean_absolute_difference_as_percent_of_the_mean_size": 4.7, "mean_absolute_difference_in_changes_between_members_as_percent_of_their_mean_size": 4.6}, "LAK against r²SCAN": {"on_each_member's_sign": {"agree": 3, "disagree": 0}, "on_each_pair's_order": {"agree": 3, "disagree": 0}, "mean_difference": 0.0333, "mean_absolute_difference_as_percent_of_the_mean_size": 2.1, "mean_absolute_difference_in_changes_between_members_as_percent_of_their_mean_size": 6.0}}}, {"quantity": "the work of adhesion (the least, where several interfaces were parted), in J/m²", "methods_and_checks": ["Plane-wave DFT, at 0 K, with the other methods as single points. Works of adhesion missed our lab check, on 12 similar pairs, nearly all with Cu. Clean cells at 0 K differed from the measurements, most of which were made hot, by 99% of their size on average (10 too high)."], "members": [{"member": "Cu(111)", "note": "20:3 cells of Cu:Cu2Al3, with their closest rows 13° apart and strains of up to 1.6%.", "r²SCAN": 2.49, "PBEsol": 2.64, "RPBE": 1.89}, {"member": "Mo(110)", "note": "11:2 cells of Mo:Cu2Al3, with their closest rows 9° apart and strains of up to 2.3%.", "r²SCAN": 3.38, "PBEsol": 3.53, "RPBE": 2.87}, {"member": "Ru(0001)", "note": "11:2 cells of Ru:Cu2Al3, with their closest rows 1° apart and strains of up to 2.0%.", "r²SCAN": 3.81, "PBEsol": 4.0, "RPBE": 3.19}], "agreement": {"margin": 0.05, "all methods": {"on_each_member's_sign": {"agree": 3, "disagree": 0}, "on_each_pair's_order": {"agree": 3, "disagree": 0}}, "PBEsol against r²SCAN": {"on_each_member's_sign": {"agree": 3, "disagree": 0}, "on_each_pair's_order": {"agree": 3, "disagree": 0}, "mean_difference": 0.163, "mean_absolute_difference_as_percent_of_the_mean_size": 5.1, "mean_absolute_difference_in_changes_between_members_as_percent_of_their_mean_size": 3.0}, "RPBE against r²SCAN": {"on_each_member's_sign": {"agree": 3, "disagree": 0}, "on_each_pair's_order": {"agree": 3, "disagree": 0}, "mean_difference": -0.577, "mean_absolute_difference_as_percent_of_the_mean_size": 17.9, "mean_absolute_difference_in_changes_between_members_as_percent_of_their_mean_size": 8.3}}}]}